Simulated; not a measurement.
{"formula": "Sb2OSe2", "space_group": "Cmc2_1", "property": "relaxed structure and formation energy", "method": {"name": "r²SCAN", "program": "our DFT code", "known_error": "On compounds other than oxides and halides in our tests, it missed measured formation enthalpies by 0.06 eV per atom and volumes by 1.6% on average. Its competing phases and elements may have used any of our builds. Put on one zero, their energies agreed within 0.13 meV per atom in nine of ten, but about one magnetic run in fifty ended in another state."}, "notes": ["A learned potential took the relaxation's first steps, and DFT finished it. No distortion of lower symmetry was looked for, except any that an order of spins or orbitals brings, so the crystal may be unstable against one.", "The values with spin–orbit coupling rest on a further run, with no atom moved. All the others leave it out. In our tests on six compounds, our DFT code and VASP differed by 0.01 eV per atom on average in the coupling's effect on the formation energy.", "The hull is built from a list of measured and predicted phases of these elements, in the same method. Most of those were relaxed by a learned potential and then loosely by DFT, which in a few left the potential's cell as it was.", "A label such as Sb1 counts that element's sites, in the structure's order.", "The formation energy is relative to rhombohedral Sb, O₂ molecules and trigonal Se.", "With spin–orbit coupling a gap in r²SCAN is usually too narrow, so it needn't be nearer the real one than the gap without."], "caution": "Some of these results are doubtful; see the notes after them.", "values": {"formation_energy_eV_per_atom": -0.535, "energy_above_hull_meV_per_atom": 125, "cohesive_energy_eV_per_atom": 3.13, "band_gap_eV": 0.6, "gap_is_direct": false, "least_direct_gap_eV": 0.88, "density_g_per_cm3": 5.79, "volume_Å3_per_atom": 23.93, "magnetic_order": "none", "formation_energy_with_spin_orbit_eV_per_atom": -0.523, "band_gap_with_spin_orbit_eV": 0.4, "least_direct_gap_with_spin_orbit_eV": 0.67, "dimensions_of_bonding": 3, "is_polar": true, "nearest_neighbours_Å": {"Sb–O": 2.04, "Sb–Se": 2.73}, "neighbours": {"Sb1": "1 O at 2.04 Å and 4 Se (2 at 2.73 and 2 at 3.01 Å)", "Sb2": "2 O at 2.27 Å (119° apart) and 4 Se (1 at 2.81, 1 at 2.89 and 2 at 2.97 Å)", "O": "3 Sb (1 at 2.04 and 2 at 2.27 Å)", "Se1": "5 Sb (1 at 2.81, 2 at 2.97 and 2 at 3.01 Å)", "Se2": "3 Sb (2 at 2.73 and 1 at 2.89 Å)"}, "shortest_distances_of_other_pairs_Å": {"Sb–Sb": 3.62}, "lowest_mixture_of_other_formulas": [{"formula": "Sb2Se3", "space_group": "Pnma", "share_of_atoms": 0.667, "formation_energy_eV_per_atom": -0.287, "structure_is_from": "the Materials Project"}, {"formula": "Sb2O3", "space_group": "Fd-3m", "share_of_atoms": 0.333, "formation_energy_eV_per_atom": -1.406, "structure_is_from": "the Materials Project"}], "energy_above_that_mixture_meV_per_atom": 125}, "structure": {"cell": {"a": 3.923, "b": 15.444, "c": 7.897}, "sites": [["Sb", "4a", 0, 0.0643, 0], ["Sb", "4a", 0, 0.3331, 0.1707], ["O", "4a", 0, 0.1065, 0.7554], ["Se", "4a", 0, 0.2879, 0.516], ["Se", "4a", 0, 0.4541, 0.892]], "relaxed_in": "r²SCAN", "before_relaxation": {"source": "a calculated one from the Alexandria database", "space_group": "Cmc2_1", "cell": {"a": 3.946, "b": 15.61, "c": 7.872}, "sites": [["Sb", "4a", 0, 0.0638, 0], ["Sb", "4a", 0, 0.3331, 0.1673], ["O", "4a", 0, 0.1062, 0.75], ["Se", "4a", 0, 0.2899, 0.5172], ["Se", "4a", 0, 0.4541, 0.8865]]}}, "notes_on_the_results": {"notes": ["With a gap as narrow as this crystal's, r²SCAN can put the wrong valley lowest, as it does in Ge.", "Through its 1 O and 4 Se, Sb1 shares edges with 5 Sb, and corners with 4 Sb (Sb–Se–Sb 100 to 157°). Through its 2 O and 4 Se, Sb2 shares edges with 5 Sb, and corners with 8 Sb (Sb–Se–Sb 100 to 157°).", "Another structure of this formula, one built by analogy with a form of Sb₂OS₂, in space group P-1, whose strongest bonds, judged by their lengths, form layers, lies 118 meV per atom below the crystal. That structure has a formation energy of −0.652 eV per atom and 25.1 Å³ per atom, and is listed with 20 atoms in its primitive cell. On its own mesh of k-points, that structure's gap is 1.2 eV in r²SCAN.", "No moments survive from a start with parallel spins.", "The band gap is indirect, from a point near k = (0.38, 1, 0) to a point near k = (0, 0.55, 0). The least direct gap lies at a point near k = (0, 0.5, 0). Here k is in the reciprocal axes of the conventional cell.", "Without spin–orbit coupling, a narrow gap in r²SCAN of a compound of Sb, Te, Hg or Tl can be too wide as well as too narrow."]}, "run_times": {"relaxation_and_ground_state": ["The learned potential PET-MAD, first guess at the structure, which DFT may not use (10 atoms): 13 s on 4 vCPUs (Intel Xeon).", "Our DFT code, r²SCAN single point, 3 runs (10 atoms): from 14 s (160 k-points) to 18 s (60 k-points) on 4 vCPUs, summing to 47 s.", "Our DFT code, r²SCAN relaxation (10 atoms, 80 k-points, 11 steps): 80 s on 4 vCPUs (Intel Xeon).", "Our DFT code, r²SCAN single point with band energies (10 atoms, 120 k-points, bands at 120 k-points): 15 s on 16 vCPUs (AMD EPYC).", "Our DFT code, r²SCAN single point with band energies, 2 runs (10 atoms, 120 k-points): 19 s (bands at 17 k-points) and 47 s (bands at 33 k-points) on 4 vCPUs.", "Our DFT code, r²SCAN+SOC single point with band energies, 2 runs (10 atoms, 60 k-points): 13 s (bands at 13 k-points) and 15 s (with a search for the band edges over many further k-points) on 16 vCPUs (AMD EPYC).", "Together these used 25 vCPU-minutes."]}}